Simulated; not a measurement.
{"formula": "Ca(IO3)2·H2O", "space_group": "P2_1/c", "property": "electric field gradients and quadrupole couplings", "method": {"name": "r²SCAN", "program": "dft", "known_error": "In our tests on 74 crystals, 83 quadrupole couplings of various elements lay typically 10% from the measured ones, and within 25% four times in five, though small ones can be far off."}, "notes": ["The gradients are for atoms at rest. Vzz is the tensor's principal value of largest size. A coupling is the size of eQVzz/h, for the isotope's tabulated quadrupole moment Q (Stone, IAEA, INDC(NDS)-0833, 2021). A site's number counts its element's sites in the structure's order.", "Spin–orbit coupling is left out, which can move the gradients at and beside I. In our tests it moved some heavy elements' by next to nothing, and Bi's in Bi₂Se₃ by over half.", "Our tests had no ²H. Where water or a CH₃, NH₃ or NH₄ group turns, a measured coupling is an average, and can be far smaller.", "The remaining notes are on the crystal's structure and ground state.", "The gap in r²SCAN is typically 20 to 30% too narrow, by our tests."], "caution": "Some of these results are doubtful; see the notes after them.", "structure": {"cell": {"a": 8.448, "b": 10.016, "c": 7.552, "beta": 95.05}, "sites": [["Ca", "4e", 0.2127, 0.007, 0.1657], ["H", "4e", 0.2167, 0.0816, 0.785], ["H", "4e", 0.3731, -0.0013, 0.8305], ["I", "4e", 0.0279, 0.6892, 0.0441], ["I", "4e", 0.4874, 0.685, 0.0527], ["O", "4e", 0.0056, 0.6003, 0.8323], ["O", "4e", 0.0206, 0.6407, 0.4592], ["O", "4e", 0.1705, 0.1707, 0.3917], ["O", "4e", 0.3033, 0.0658, 0.8762], ["O", "4e", 0.3382, 0.5624, 0.9775], ["O", "4e", 0.3516, 0.6871, 0.613], ["O", "4e", 0.4633, 0.1208, 0.2237]], "relaxed_in": "r²SCAN", "starting_structure": "a measured one from the Crystallography Open Database"}, "values": {"sites": {"Ca": {"Vzz_1e21_V_per_m2": -1.52, "asymmetry": 0.71, "isotope": "43Ca", "quadrupole_coupling_size_MHz": 1.5, "highest_NQR_line_MHz": 0.303}, "H1": {"Vzz_1e21_V_per_m2": 3.83, "asymmetry": 0.1, "isotope": "2H", "quadrupole_coupling_size_MHz": 0.265, "highest_NQR_line_MHz": 0.205}, "H2": {"Vzz_1e21_V_per_m2": 3.6, "asymmetry": 0.12, "isotope": "2H", "quadrupole_coupling_size_MHz": 0.249, "highest_NQR_line_MHz": 0.194}, "I1": {"Vzz_1e21_V_per_m2": -53.7, "asymmetry": 0.08, "Vzz_axis": "at 60° to its shortest bond (to O)", "isotope": "127I", "quadrupole_coupling_size_MHz": 894, "highest_NQR_line_MHz": 268}, "I2": {"Vzz_1e21_V_per_m2": -54.2, "asymmetry": 0.13, "Vzz_axis": "at 60° to its shortest bond (to O)", "isotope": "127I", "quadrupole_coupling_size_MHz": 901, "highest_NQR_line_MHz": 269}, "O1": {"Vzz_1e21_V_per_m2": 14.0, "asymmetry": 0.19, "isotope": "17O", "quadrupole_coupling_size_MHz": 8.68, "highest_NQR_line_MHz": 2.58}, "O2": {"Vzz_1e21_V_per_m2": 14.6, "asymmetry": 0.02, "isotope": "17O", "quadrupole_coupling_size_MHz": 9.02, "highest_NQR_line_MHz": 2.71}, "O3": {"Vzz_1e21_V_per_m2": 14.5, "asymmetry": 0.08, "isotope": "17O", "quadrupole_coupling_size_MHz": 8.95, "highest_NQR_line_MHz": 2.68}, "O4": {"Vzz_1e21_V_per_m2": -13.3, "asymmetry": 0.88, "isotope": "17O", "quadrupole_coupling_size_MHz": 8.24, "highest_NQR_line_MHz": 2.22}, "O5": {"Vzz_1e21_V_per_m2": 13.8, "asymmetry": 0.13, "isotope": "17O", "quadrupole_coupling_size_MHz": 8.56, "highest_NQR_line_MHz": 2.56}, "O6": {"Vzz_1e21_V_per_m2": 14.3, "asymmetry": 0.12, "isotope": "17O", "quadrupole_coupling_size_MHz": 8.83, "highest_NQR_line_MHz": 2.64}, "O7": {"Vzz_1e21_V_per_m2": 13.9, "asymmetry": 0.07, "isotope": "17O", "quadrupole_coupling_size_MHz": 8.59, "highest_NQR_line_MHz": 2.57}}}, "ground_state": {"method": "r²SCAN", "program": "dft", "energy_above_hull_meV_per_atom": 3, "magnetic_order": "none"}, "notes_on_the_results": {"notes": ["By Löwdin's projections, I1's p orbital along the axis of Vzz holds 1.19 electrons, and the two across it 0.84 each on average; I2's p orbital along the axis of Vzz holds 1.16 electrons, and the two across it 0.84 each on average. These counts move charge from anions to cations, so they compare only between sites with like neighbours, and to about 0.03 electron. In our tests such counts followed large changes of a gradient, but not always those of about 10%.", "Where the asymmetry is near 1, Vzz's sign and axis say little."]}, "run_times": {"this_property": ["r²SCAN single point with electric field gradients (48 atoms, 60 k-points): 24 s on 16 vCPUs (AMD EPYC).", "r²SCAN single point (48 atoms, 60 k-points): 37 s on 16 vCPUs (AMD EPYC).", "Together these used 16 vCPU-minutes."]}}